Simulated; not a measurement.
{"property": "XPS core-level shifts at a defect", "host": "4H-SiC", "formula": "SiC", "space_group": "P6_3mc", "defect": "an interstitial B", "symbol": "B_i(+3)", "charge": 3, "series": ["Core-level shifts of B in 4H-SiC", "Core-level shifts of the host's atoms around an interstitial guest in 4H-SiC"], "method": "Every value is calculated by DFT, and not measured, in the plane-wave PAW program VASP 6.6.1. The cell has 160 sites, on a lattice from r²SCAN in our DFT code, with one mean-value k-point, a cutoff of 410 eV and the PAW files B_GW, C and Si_GW. The start is the lowest state of this charge in an earlier search of many sites, shapes and spins, in r²SCAN and HSE06. Its relaxation is in the meta-GGA r²SCAN, as a closed shell. That state's bonds, charges and core levels are used to choose at most three atoms, within 5.5 Å of the defect. On that structure, r²SCAN, the screened hybrid HSE06 and the GGA PBEsol give each one's binding energy as the difference of two total energies (ΔSCF), without and with a whole core hole. Its electron leaves the cell, the valence electrons relax, and the atoms and the other core electrons are held. The hole has no spin, and there is no spin–orbit coupling. Such an energy holds a constant of the PAW file, so only its shift is given, from a reference in the same supercell. Our own code aligns each cell with the perfect one by its far atoms' core levels, and takes out the potential of a charged defect's images, as Kumagai and Oba's point charges (Phys. Rev. B 89, 195205) in the crystal's calculated static permittivity. Bader charges are from critic2, with the smooth valence density summed in the whole density's basins, so they can differ from all-electron ones. The warm-ups start from neutral atoms' density, which in a charged cell draws a harmless warning from VASP's mixer (BRMIX).", "definitions": "A positive shift is to a higher binding energy. It's that between two peaks of one sample, with one Fermi level, in the limit of few defects. A defect that moves the Fermi level also moves all the peaks together, which isn't counted. A charged defect's own potential is counted, with no screening by free carriers or by a nearby defect of the other sign. The initial-state part is from the Kohn–Sham core level in the ground state, and the screening part is the rest, which is negative where the electrons screen the hole better than at the reference. The final state is the one that an SCF with a closed shell reached, and there are no satellites, widths or intensities. Few atoms lie beside a dilute defect, so a shift doesn't show that its peak could be seen. A small v is a vacancy.", "lab_check": "This method missed its lab check, whose mark was a mean miss of 25%. On 36 shifts of a host's atom with one or two known bonds changed, r²SCAN's mean miss was 0.63 eV, or 56% of the measured shifts' mean size (59% in HSE06 and 52% in PBEsol). Of the 34 that were measured at 0.3 eV or more, it gave 33 the right sign and 1 almost no shift, but it gave the smaller shift of Si–H in silicon the wrong sign. All are lines of O, C, Si, Ge or As, so no metal's line was checked, and none was measured at a lone defect in a bulk crystal. They are of the same bond at a surface, at an interface or in a film, where its strain, screening and charge differ. Our shift was too large in 13 of the 14 where our defect was charged (mostly O–H), and too small in 15 of the 22 where it was neutral. On 6 shifts between two forms of a guest, mostly in heavily doped or implanted samples, r²SCAN's mean miss was 2.55 eV (89%), with every sign right. Most of that miss is from two shifts in SiO₂ between forms of opposite charge, which it made about 2.5 times too large.", "known_error": "In our tests in r²SCAN, a cell about twice as large moved 35 shifts at 16 charged defects by a mean 0.02 eV (1.5% of their mean size) and at most 0.08, and 12 shifts at 6 neutral ones by a mean 0.04 eV (6%) and at most 0.15, at a deep defect in silicon. A cutoff of 600 eV with harder PAW files for the light elements moved 20 shifts by a mean 0.01 eV (0.7%). Like atoms' core levels in the perfect cells differ by up to 0.04 eV, and mostly by under 0.01, so a shift of under 0.1 eV means little. Searching 47 defects again, with three times the random moves, found a state that was over 0.1 eV lower at 5 of their 154 stable charges (3%), all in oxides.", "notes": ["In our test on one pair of gas molecules, the frozen core of this PAW file for B made the B 1s shift 7% larger than all-electron ΔSCF's in PySCF.", "In our tests on a few gas molecules, the frozen core of this PAW file for Si made Si 2p shifts about 10% larger than all-electron ΔSCF's in PySCF with bonds to F or Cl, and about 20% with bonds to O."], "lines": [{"line": "B 1s", "atom": "B1", "which": "the defect's own B", "neighbours_in_r²SCAN": "4 C at 1.74 Å and 6 Si at 2.30 to 2.31 Å", "Bader_charge_in_r²SCAN_e": 1.72, "against": "the line of B_Si(-1) in the same crystal", "shift_eV": {"r²SCAN": 4.81, "HSE06": 4.94, "PBEsol": 4.53}, "agreement_between_methods": "The three methods agree on the sign. They span 0.41 eV, or 9% of their mean size.", "parts_in_r²SCAN_eV": {"initial_state": 4.92, "screening": -0.11}, "alignment_and_images_included_in_r²SCAN_eV": 1.45, "reference_sites_in_r²SCAN": [{"neighbours": "4 C at 1.77 to 1.78 Å", "Bader_charge_e": 1.7}]}, {"line": "C 1s", "atom": "C3", "which": "the C whose bonds the defect changes most, or one of several such, which is on or near a site of its own, 1.7 Å from the nearest part of the defect", "neighbours_in_r²SCAN": "1 B at 1.74 Å and 4 Si at 1.93 to 2.05 Å", "Bader_charge_in_r²SCAN_e": -2.74, "against": "the line of C on the same kind of site in the perfect crystal", "shift_eV": {"r²SCAN": 2.19, "HSE06": 2.2, "PBEsol": 2.12}, "shift_from_the_mean_line_of_all_its_sites_eV": {"r²SCAN": 2.22, "HSE06": 2.23, "PBEsol": 2.14}, "agreement_between_methods": "The three methods agree on the sign. They span 0.08 eV, or 4% of their mean size.", "parts_in_r²SCAN_eV": {"initial_state": 2.3, "screening": -0.11}, "alignment_and_images_included_in_r²SCAN_eV": 1.02, "reference_sites_in_r²SCAN": [{"share": 0.5, "neighbours": "4 Si at 1.88 to 1.90 Å", "Bader_charge_e": -2.73, "shift_from_the_mean_eV": -0.03}, {"is_this_atom's": true, "share": 0.5, "neighbours": "4 Si at 1.89 Å", "Bader_charge_e": -2.73, "shift_from_the_mean_eV": 0.03}]}, {"line": "Si 2p", "atom": "Si9", "which": "of the Si at and around the defect, the one with the largest initial-state shift, which is on or near a site of its own, 2.3 Å from the nearest part of the defect", "neighbours_in_r²SCAN": "4 C at 1.83 to 1.94 Å and 1 B at 2.31 Å", "Bader_charge_in_r²SCAN_e": 2.75, "against": "the line of Si on the same kind of site in the perfect crystal", "shift_eV": {"r²SCAN": 1.68, "HSE06": 1.7, "PBEsol": 1.62}, "shift_from_the_mean_line_of_all_its_sites_eV": {"r²SCAN": 1.66, "HSE06": 1.68, "PBEsol": 1.6}, "agreement_between_methods": "The three methods agree on the sign. They span 0.08 eV, or 5% of their mean size.", "parts_in_r²SCAN_eV": {"initial_state": 1.7, "screening": -0.02}, "alignment_and_images_included_in_r²SCAN_eV": 1.01, "reference_sites_in_r²SCAN": [{"is_this_atom's": true, "share": 0.5, "neighbours": "4 C at 1.88 to 1.89 Å", "Bader_charge_e": 2.74, "shift_from_the_mean_eV": -0.02}, {"share": 0.5, "neighbours": "4 C at 1.89 to 1.90 Å", "Bader_charge_e": 2.73, "shift_from_the_mean_eV": 0.02}]}], "structure_in_r²SCAN": {"shape": "One B lies between the sites, with 4 C at 1.74 Å and 6 Si at 2.30 to 2.31 Å.", "largest_force_eV_per_Å": 0.02, "triplet_above_the_closed_shell_at_this_structure_and_k_point_eV": 2.8, "nearest_and_most_shifted_atoms": {"columns": "atom, x, y and z (Å from the defect's middle), Bader charge (e), and initial-state shift (eV; B 1s, C 1s and Si 2p) from its own site in the perfect crystal, or for one of the defect's own atoms from its reference", "rows": ["B1 0.000 0.000 0.000 +1.72 +4.92", "C2 1.422 0.820 0.578 -2.74 +2.28", "C3 -0.001 -1.645 0.578 -2.74 +2.30", "C4 -0.001 0.000 -1.744 -2.74 +2.28", "C5 -1.425 0.823 0.579 -2.75 +2.30", "Si6 0.001 1.878 1.335 +2.74 +1.68", "Si7 1.628 -0.941 1.335 +2.74 +1.68", "Si8 -1.630 -0.942 1.335 +2.74 +1.69", "Si9 1.627 0.940 -1.345 +2.75 +1.70", "Si10 -0.002 -1.879 -1.345 +2.76 +1.69", "Si11 -1.628 0.939 -1.344 +2.76 +1.69", "C12 3.095 -1.788 0.626 -2.73 +1.09", "C13 0.001 3.574 0.627 -2.73 +1.09", "C14 3.096 -0.010 -1.896 -2.73 +1.09", "C15 1.556 -2.677 -1.894 -2.73 +1.10", "C16 -3.099 -0.009 -1.892 -2.73 +1.09"]}, "references": {"B_Si(-1)": "One B lies on a 4-fold site of Si, with 4 C at 1.77 to 1.78 Å. The site of Si that holds B is of kind 2 of 2, which has 4 C at 1.89 to 1.90 Å in the perfect crystal."}, "primitive_cell_Å": ["3.0779 0.0000 0.0000", "-1.5390 2.6655 0.0000", "0.0000 0.0000 10.0772"], "supercell_matrix": [[0, 4, 0], [2, -1, -1], [-5, -2, 0]], "nearest_image_Å": 12.3}, "run_times": ["r²SCAN relaxation in VASP, with core levels and a triplet's single point, 2 runs (160 to 161 atoms): 273 to 277 s each on 16 vCPUs (AMD EPYC).", "r²SCAN relaxation of the perfect cell in VASP, with core levels and Bader charges (160 atoms): 369 s on 16 vCPUs (AMD EPYC).", "r²SCAN single point in VASP, and its Bader charges in critic2, 3 runs (160 to 161 atoms): 179 to 231 s each on 16 vCPUs (AMD EPYC).", "r²SCAN single points without a core hole and with each, in VASP, from a semilocal warm-up, 4 runs (160 to 161 atoms): 379 to 761 s each on 16 vCPUs (AMD EPYC, Intel Xeon).", "HSE06 single point without a core hole, in VASP, from a semilocal warm-up, 3 runs (160 to 161 atoms): 400 to 740 s each on 16 vCPUs (AMD EPYC).", "HSE06 single point with a core hole, in VASP, from a semilocal warm-up, 8 runs (160 to 161 atoms): 328 to 755 s each on 16 vCPUs (AMD EPYC).", "PBEsol single points without a core hole and with each, in VASP, from a semilocal warm-up, 4 runs (160 to 161 atoms): 191 to 366 s each on 16 vCPUs (AMD EPYC).", "PBEsol single point without a core hole, in VASP, from a semilocal warm-up (160 atoms): 72 s on 16 vCPUs (AMD EPYC)."]}